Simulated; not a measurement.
{"material": "P-6m2 WC(11-20) on R-3m LiPb(11-20)", "family": "joints between two conductors", "design": {"substrate": "LiPb", "film": "WC", "fit": 1}, "method": "One abrupt interface between two stoichiometric slabs in vacuum, at 0 K, with the film strained to the substrate. Each crystal was relaxed beforehand in r²SCAN+rVV10 in VASP. The learned potential PET-MAD ranked its faces and endings, and with D3 chose the arrangement, and but for a ferromagnet set the film's thinning and inner displacements and each slab's far face, which DFT holds as they are. r²SCAN+rVV10 in our DFT code (PAW, 480 eV, dipole correction) relaxed up to 6 Å on each side of the interface, and the same atoms of each slab alone, for up to three pairs of endings. The values are those of the pair with the highest work of separation less what its two cuts cost in the potential.", "check_against_measurements": {"summary": "The works were compared with published values for 30 pairs. The 6 pairs of solid elements, whose values rest on estimated surface energies, were 0.27 J/m² off (root mean square), but the 24 of a metal on a carbide, nitride or boride, mostly measured as liquid drops and then raised by 28% (the median by which the solid metals' calculated surface energies exceed their liquids' measured surface tensions), were 1.3 J/m² too high on average, and their differences hardly beat predicting none (1.15 against 1.26 J/m²). The work functions of 41 faces, nearly all of elements, were 0.31 eV off, and 0.11 eV too low on average. Works between other compounds, and the distance, are unchecked. About a fifth of the library was added after this comparison: most of its magnets, ordered alloys and semimetals, every crystal of over 24 atoms, and those with Pr, Nd or a noble gas.", "properties": {"work of separation": {"bar": "missed, with an error in a change of 1.18 J/m², against a bar of 0.45 and 1.44 for predicting no change", "least_change_taken_as_resolved": "1.45 J/m²"}, "contact potential": {"bar": "missed, with an error in a change of 0.41 eV, against a bar of 0.30 and 0.82 for predicting no change", "least_change_taken_as_resolved": "0.45 eV"}}}, "warnings": ["Nothing tests whether the two crystals would react, or whether this interface could be grown. Other faces, endings or oxygen contents can give very different values."], "substrate": {"formula": "LiPb", "space_group": "R-3m", "lattice_lengths_A": [4.973, 4.973, 6.115], "face": "(11-20)", "cells_in_the_ending": 1, "outer_planes_before_relaxing": "LiPb, LiPb at 2.5 Å", "bare_work_function_eV": 3.83}, "film": {"formula": "WC", "space_group": "P-6m2", "lattice_lengths_A": [2.905, 2.905, 2.833], "face": "(11-20)", "cells_in_the_ending": 1, "outer_planes_before_relaxing": "WC, WC at 1.5 Å, WC at 2.9 Å", "bare_work_function_eV": 4.79}, "fit": "5 cells of WC(11-20) on 4 of LiPb(11-20), with [1-100] along [1-102], in 70.2 Å² and 120 atoms; the film is strained by −0.5% and −1.0% in the plane and +0.5% along its normal", "values": {"work_of_separation_J_per_m2": 2.37, "shortest_distance_across_A": 2.07, "contact_potential_eV": 0.96}, "standard_errors": {}, "definitions": {"work_of_separation_J_per_m2": "The energy to part the interface into two relaxed slabs, with the film still strained.", "shortest_distance_across_A": "The shortest distance between an atom of the substrate and one of the film.", "contact_potential_eV": "The film's work function less the substrate's, on the bare faces that join."}, "search": ["the learned potential PET-MAD, with D3's dispersion, relaxed 32 placings, and has a work of separation of 2.59 J/m² for this one", "LiPb ends, before relaxing and in one cell of its face, in LiPb, LiPb at 2.5 Å", "WC ends, before relaxing and in one cell of its face, in WC, WC at 1.5 Å, WC at 2.9 Å"], "other_endings": [], "bonding": "shortest distance across 2.07 Å (C–Li, the film's atom first); contacts within 1.17 times their covalent radii and 0.7 Å of both atoms' shortest: C–Li 7.1 per nm² at 2.07–2.31 Å, W–Pb 11.4 per nm² at 2.79–3.48 Å, W–Li 5.7 per nm² at 2.81–2.95 Å", "structure": {"cell_A": [[0.019, 4.986, 0.0], [-14.085, 0.0, 0.0], [0.0, 0.0, 35.84]], "symbols": "Li Pb Li Pb Li Pb Li Pb Li Pb Li Pb Li Pb Li Pb Li Pb Li Pb Li Pb Li Pb Li Pb Li Pb Li Pb Li Pb Li Pb Li Pb Li Pb Li Pb W C W C W C W C W C W C W C W C W C W C W C W C W C W C W C W C W C W C W C W C W C W C W C W C W C W C W C W C W C W C W C W C W C W C W C W C W C W C W C W C", "substrate_atoms": 40, "positions_from_the_learned_potential_A": [[-10.57, 0.01, 6.72], [-8.8, 2.51, 6.72], [-10.56, 2.51, 9.25], [-8.81, 0.01, 9.16], [-10.56, 0.0, 11.69], [-8.79, 2.49, 11.69], [-10.58, 2.5, 14.02], [-8.82, 0.04, 14.32], [-11.02, 4.69, 17.56], [-9.11, 2.53, 16.43], [-7.05, 0.01, 6.72], [-5.28, 2.51, 6.72], [-7.04, 2.51, 9.25], [-5.29, 0.01, 9.16], [-7.04, 0.0, 11.69], [-5.27, 2.49, 11.69], [-7.03, 2.54, 14.11], [-5.26, 0.04, 14.32], [-6.99, 4.51, 17.42], [-4.95, 2.51, 16.43], [-3.53, 0.01, 6.72], [-1.76, 2.51, 6.72], [-3.51, 2.51, 9.25], [-1.77, 0.01, 9.16], [-3.52, 0.0, 11.69], [-1.75, 2.49, 11.69], [-3.47, 2.5, 14.02], [-1.7, 4.96, 14.24], [-3.06, 4.69, 17.55], [-1.64, 2.42, 16.41], [-0.01, 0.01, 6.72], [-12.32, 2.51, 6.72], [0.01, 2.51, 9.25], [-12.33, 0.01, 9.16], [-14.08, 0.0, 11.69], [-12.31, 2.49, 11.69], [-14.07, 2.46, 14.04], [-12.34, 4.97, 14.25], [0.0, 4.66, 17.57], [-12.43, 2.42, 16.41], [-2.82, 4.5, 29.12], [-4.23, 3.03, 29.08], [-2.82, 2.1, 27.8], [-4.24, 0.43, 27.78], [-2.81, 4.59, 26.3], [-4.23, 2.92, 26.3], [-2.82, 2.09, 24.85], [-4.24, 0.42, 24.84], [-2.81, 4.58, 23.37], [-4.22, 2.91, 23.38], [-2.82, 2.1, 21.91], [-4.23, 0.43, 21.93], [-2.81, 4.59, 20.42], [-4.23, 2.92, 20.45], [-2.84, 2.02, 19.07], [-4.24, 0.52, 19.15], [-5.63, 4.5, 29.12], [-7.04, 3.03, 29.08], [-5.64, 2.1, 27.8], [-7.06, 0.43, 27.78], [-5.63, 4.59, 26.3], [-7.05, 2.92, 26.3], [-5.64, 2.09, 24.85], [-7.06, 0.42, 24.84], [-5.63, 4.58, 23.38], [-7.05, 2.92, 23.39], [-5.64, 2.1, 21.93], [-7.06, 0.43, 21.94], [-5.63, 4.59, 20.45], [-7.05, 2.93, 20.47], [-5.65, 2.01, 19.09], [-7.05, 0.54, 19.19], [-8.45, 4.5, 29.12], [-9.86, 3.03, 29.08], [-8.46, 2.1, 27.8], [-9.87, 0.43, 27.78], [-8.45, 4.59, 26.3], [-9.86, 2.92, 26.3], [-8.46, 2.09, 24.85], [-9.87, 0.42, 24.84], [-8.45, 4.58, 23.38], [-9.87, 2.91, 23.38], [-8.46, 2.1, 21.93], [-9.88, 0.43, 21.93], [-8.45, 4.59, 20.45], [-9.86, 2.92, 20.45], [-8.44, 2.01, 19.1], [-9.86, 0.52, 19.15], [-11.27, 4.5, 29.12], [-12.68, 3.03, 29.08], [-11.27, 2.1, 27.8], [-12.69, 0.43, 27.78], [-11.26, 4.59, 26.3], [-12.68, 2.92, 26.3], [-11.27, 2.09, 24.85], [-12.69, 0.42, 24.84], [-11.27, 4.58, 23.37], [-12.68, 2.91, 23.37], [-11.28, 2.1, 21.91], [-12.69, 0.42, 21.92], [-11.26, 4.59, 20.42], [-12.68, 2.91, 20.42], [-11.25, 2.02, 19.07], [-12.68, 0.5, 19.1], [0.0, 4.5, 29.12], [-1.41, 3.03, 29.08], [-0.0, 2.1, 27.8], [-1.42, 0.43, 27.78], [0.0, 4.59, 26.3], [-1.41, 2.92, 26.3], [-0.0, 2.09, 24.85], [-1.42, 0.42, 24.84], [0.0, 4.58, 23.37], [-1.41, 2.91, 23.37], [-0.0, 2.09, 21.9], [-1.42, 0.42, 21.92], [0.01, 4.59, 20.4], [-1.41, 2.91, 20.42], [-0.01, 2.01, 19.05], [-1.43, 0.5, 19.1]], "relaxed_positions_A": [[-10.57, 0.01, 6.72], [-8.8, 2.51, 6.72], [-10.56, 2.51, 9.25], [-8.81, 0.01, 9.16], [-10.56, 0.0, 11.69], [-8.79, 2.49, 11.69], [-10.62, 2.5, 14.04], [-8.81, 0.06, 14.33], [-10.86, 4.74, 17.46], [-9.06, 2.55, 16.43], [-7.05, 0.01, 6.72], [-5.28, 2.51, 6.72], [-7.04, 2.51, 9.25], [-5.29, 0.01, 9.16], [-7.04, 0.0, 11.69], [-5.27, 2.49, 11.69], [-7.03, 2.57, 14.13], [-5.27, 0.06, 14.33], [-7.03, 4.67, 17.3], [-5.01, 2.54, 16.44], [-3.53, 0.01, 6.72], [-1.76, 2.51, 6.72], [-3.51, 2.51, 9.25], [-1.77, 0.01, 9.16], [-3.52, 0.0, 11.69], [-1.75, 2.49, 11.69], [-3.45, 2.5, 14.04], [-1.7, 4.96, 14.29], [-3.2, 4.74, 17.45], [-1.66, 2.41, 16.44], [-0.01, 0.01, 6.72], [-12.32, 2.51, 6.72], [0.01, 2.51, 9.25], [-12.33, 0.01, 9.16], [-14.08, 0.0, 11.69], [-12.31, 2.49, 11.69], [-14.08, 2.45, 14.06], [-12.35, 4.96, 14.29], [0.01, 4.7, 17.5], [-12.41, 2.41, 16.44], [-2.81, 4.47, 29.13], [-4.22, 3.01, 29.09], [-2.82, 2.07, 27.82], [-4.24, 0.41, 27.79], [-2.81, 4.57, 26.31], [-4.23, 2.89, 26.31], [-2.82, 2.07, 24.86], [-4.24, 0.4, 24.86], [-2.81, 4.56, 23.4], [-4.22, 2.9, 23.41], [-2.82, 2.07, 21.95], [-4.23, 0.4, 21.95], [-2.81, 4.57, 20.46], [-4.23, 2.9, 20.49], [-2.84, 2.04, 19.08], [-4.23, 0.52, 19.17], [-5.63, 4.47, 29.13], [-7.04, 3.01, 29.09], [-5.64, 2.07, 27.82], [-7.06, 0.41, 27.79], [-5.63, 4.57, 26.31], [-7.04, 2.89, 26.31], [-5.64, 2.07, 24.86], [-7.06, 0.4, 24.86], [-5.63, 4.56, 23.4], [-7.04, 2.9, 23.41], [-5.64, 2.07, 21.96], [-7.05, 0.4, 21.95], [-5.63, 4.56, 20.47], [-7.04, 2.9, 20.5], [-5.65, 2.01, 19.1], [-7.05, 0.52, 19.19], [-8.45, 4.47, 29.13], [-9.86, 3.01, 29.09], [-8.45, 2.07, 27.82], [-9.87, 0.41, 27.79], [-8.45, 4.57, 26.31], [-9.86, 2.89, 26.31], [-8.45, 2.07, 24.86], [-9.87, 0.4, 24.86], [-8.45, 4.56, 23.4], [-9.86, 2.9, 23.41], [-8.46, 2.07, 21.96], [-9.87, 0.4, 21.95], [-8.44, 4.56, 20.47], [-9.86, 2.9, 20.49], [-8.44, 2.01, 19.1], [-9.87, 0.52, 19.17], [-11.26, 4.47, 29.13], [-12.67, 3.01, 29.09], [-11.27, 2.07, 27.82], [-12.69, 0.41, 27.79], [-11.26, 4.57, 26.31], [-12.68, 2.89, 26.31], [-11.27, 2.07, 24.86], [-12.69, 0.4, 24.86], [-11.26, 4.56, 23.4], [-12.68, 2.9, 23.4], [-11.27, 2.07, 21.95], [-12.69, 0.4, 21.94], [-11.26, 4.57, 20.46], [-12.68, 2.9, 20.47], [-11.26, 2.04, 19.08], [-12.68, 0.52, 19.13], [0.0, 4.47, 29.13], [-1.41, 3.01, 29.09], [-0.0, 2.07, 27.82], [-1.42, 0.41, 27.79], [0.01, 4.57, 26.31], [-1.41, 2.89, 26.31], [-0.0, 2.07, 24.86], [-1.42, 0.4, 24.86], [0.0, 4.56, 23.39], [-1.41, 2.9, 23.4], [-0.0, 2.07, 21.94], [-1.42, 0.4, 21.94], [0.01, 4.57, 20.45], [-1.41, 2.9, 20.47], [-0.01, 2.04, 19.07], [-1.42, 0.52, 19.14]], "largest_force_eV_per_A": 0.027}, "run_times": ["structure search with the learned potential PET-MAD and D3 (120 atoms): 203 s on 16 vCPUs (AMD EPYC).", "r²SCAN+rVV10 relaxation of a slab in our DFT code, 3 runs (40 to 120 atoms): 29 to 195 s each on 16 vCPUs (AMD EPYC).", "r²SCAN+rVV10 single point of a slab in our DFT code, 3 runs (40 to 120 atoms): 60 to 376 s each on 16 vCPUs (AMD EPYC, Intel Xeon)."]}